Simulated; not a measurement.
{"property": "capture of carriers at a defect's level", "host": "monoclinic HfO₂", "formula": "HfO2", "space_group": "P2_1/c", "defect": "Pd on a site of Hf", "symbol": "Pd_Hf", "level": "(+2/+1)", "series": ["Capture at the levels of Pd_Hf in monoclinic HfO₂", "Capture at the (+2/+1) level of Pd_Hf in monoclinic HfO₂, alone and with a neighbouring defect", "Capture at the (+2/+1) level of defects on a site of Hf in monoclinic HfO₂", "Capture at the (+2/+1) level of Pd on a cation's site, in several hosts"], "method": "Every value is calculated by DFT, and not measured, in our plane-wave PAW DFT code. Each is under its method's name: the screened hybrid HSE06; DD-r²SCAN, which is r²SCAN with a share of 1/ε∞ = 0.22 of unscreened exact exchange; the middle-range hybrid HISS; or plain r²SCAN, whose gap is too narrow. The cell has 144 sites, on r²SCAN's lattice, with one mean-value k-point and smooth cutoffs centred on 510 eV (HSE06 and HISS) and 540 eV (DD-r²SCAN and r²SCAN). Each charge's start came from a search of many sites, shapes and spins in r²SCAN and HSE06. HSE06 relaxed those starts. To find two states that a downhill path joins, one charge's structure is then given the other charge and relaxed. Each method relaxed both states at those spins, and followed each along the line through the minima, with closed shells kept unpolarised. Lower electronic states were searched for at both minima's structures, and not at the other points. The points take a looser SCF tolerance than the default, which moved a test's energy by under 0.2 meV. Where the carrier leaves its orbital on the defect, the difference of the two curves is extended as a straight line. Levels have Kumagai and Oba's correction (Phys. Rev. B 89, 195205), and count from that method's own band edges. The ions beyond the cell are added, as a second vibration that a point charge displaces, to the relaxation energies, Huang–Rhys factors, light, barriers and cross-sections. Cross-sections follow Alkauskas, Yan and Van de Walle (Phys. Rev. B 90, 075202), on each method's anharmonic curves. All take HSE06's electron–phonon coupling with the bands within 26 meV of the edge, uncorrected for the cell's charge, and a point charge's Sommerfeld factor at HSE06's harmonic mean mass. That analysis is by our own code. There is no spin–orbit coupling, dispersion term, vibrational entropy or narrowing of the gap by vibrations.", "lab_check": {"result": "This kind missed most of the marks that were set before it was compared with measurements. Only its levels passed. The figures are HSE06's, mostly for Si, Ge and GaN, and no gate oxide or silicon nitride was checked.", "levels": "Passed in HSE06 and DD-r²SCAN, and missed in the other two. 55 of 57 were found, and missed by 0.13 eV on average (10% of the gap), and by up to 0.67. DD-r²SCAN's missed by 0.13, HISS's by 0.18 and r²SCAN's by 0.28. Differences within a host missed by 0.14 eV, which is 90% of their mean size, though those over 0.2 eV had the right sign in 93% of pairs. The only three in oxides (Ga₂O₃ and ZnO) were all about 0.4 eV too shallow (34 to 71% of their depth). HSE06's gaps of GaN and AlN are 8% too narrow, and the other hybrids' 5 to 16% too wide. Oxides' gaps may be further off.", "relaxation_energies": "Missed. 20 were too large by 0.17 eV on average (53% of the measured mean), as an offset and not a factor, and the other hybrids' were larger still. In GaN about 0.07 eV of that comes from how the measured ones are defined. Changes within a host were good to 28%, and those over 0.1 eV had the right sign in 96% of pairs. Ten phonon energies were 37% too low, largely as they leave out the ions beyond the cell.", "light": "Missed. All 16 energies were too low, by 0.45 eV on average (17%; DD-r²SCAN's missed by 12% and HISS's by 11%) and by up to 1.3 in ZnO, though changes over 0.2 eV within a host all had the right sign. Ten widths in GaN were within 11% on average, but their order was unreliable.", "cross_sections": "Missed badly. 30 of 44 got a value. The 16 that release under three times their relaxation energy were off by a median factor of 10, and by up to 10⁵. The other 14 were off by a median factor of about 6,000, and by up to 10¹⁰ or more, nearly all too low, as were all 7 at attractive centres.", "barriers": "Missed. The cross-sections' own had a value for only 11, which missed by 0.02 eV on average, or as much as their size. Of the 16 classical barriers on the curves, 8 were under 0.1 eV, and the rest were 0.12 to 2.3 eV. So a high barrier or a small cross-section here doesn't show that the real capture is slow."}, "known_error": "A random sample, of 69 levels of 25 defects, was repeated in HSE06 in a cell about twice as large, at one k-point. In gaps over 2 eV the levels moved by 0.3% of the gap on average, the relaxation energies by 1.5% of their mean and the barriers by 5% of theirs. In narrower gaps those were 1.3%, 7% and 27%, the last mostly in a few cases. Cross-sections typically moved under twofold, but at worst by over 10⁵ (in Ge). By the later, fuller set of those repeats, about one in nine distances between the minima, and one in seven Huang–Rhys factors, moved by 10% or more. Searching 26 crossings in all coordinates changed their barriers by about 20% of their mean, and lowered 5 by over 0.1 eV. In a small cell, VASP's HSE06 repeated 172 sums of the two relaxation energies to 0.3% of their mean in the wider gaps, and to 0.5% in the narrower. In one more it ended in another electronic state, and was 55% higher. A barrier that rests on an extended curve is rough. Searching 47 defects again, with three times the random moves, found a state that was over 0.1 eV lower at 5 of their 154 stable charges (3%), all in oxides.", "definitions": "Q is the mass-weighted distance along the straight line from the higher charge's minimum (x = 0) to the lower's (x = 1). A charge's relaxation energy is its energy at the other's structure above its own minimum. Its phonon energy is from the cell's curvature along Q about that minimum, and its Huang–Rhys factor counts the phonons in its relaxation. A barrier on the curves is the least classical energy at which the two states meet, with the carrier at its band's edge. Tunnelling or a crossing off the line can make a real activation energy far lower, and a repulsive centre's field adds to it. Marcus's is (released − λ)²/4λ, for the mean relaxation energy λ, where the two are within twofold. A capture is inverted if it releases more than the final charge's relaxation energy. Light's energies are vertical ones, between the level and that band's edge. They're given where they lie in the gap and both charges keep the carrier on the defect, and don't show that it glows. A width is at half height, for a Gaussian. It takes one vibration along the line for all those in the cell, and so is narrower than they would give wherever soft and stiff ones both take part. A cross-section is for direct capture by many phonons alone, into one final structure, and is the coefficient over √(3kT/m), with the density-of-states mass. It leaves out capture through excited or hydrogen-like states, other vibrations, Auger capture and light, so a real one can be far larger. The carrier is taken to be in its band, though many oxides trap holes by themselves. A host's atom between the sites, with an empty site beside it, has sometimes just swung aside by about 1 Å, with its bonds whole. A small v is a vacancy.", "notes_with_values_in_HSE06_unless_they_name_another_method": ["In this host HSE06 traps a hole with no defect, about 0.11 eV from its band's edge. So a defect binds one only by as much as its level is deeper than that.", "Some of these results are doubtful; see the notes after them."], "band_gap_eV": {"HSE06": 5.72, "DD-r²SCAN": 6.58, "HISS": 6.58, "r²SCAN": 4.59}, "level_above_valence_band_eV": {"HSE06": 0.26, "DD-r²SCAN": 0.74, "HISS": 0.76}, "distance_between_the_minima_u½Å": {"HSE06": 3.17, "DD-r²SCAN": 3.31, "HISS": 3.45}, "longest_move_of_an_atom_Å": {"HSE06": 0.16, "DD-r²SCAN": 0.16, "HISS": 0.17}, "part_of_each_relaxation_energy_from_ions_beyond_the_cell_eV": 0.28, "states": [{"charge": 2, "net_spin_μB": 2, "structure_in_HSE06": "One Pd lies 0.31 Å from a 7-fold site of Hf, with 6 O at 1.94 to 2.09 Å.", "relaxation_is_a_rough_one_from_an_extended_curve_in": "HSE06", "relaxation_energy_eV": {"HSE06": 0.9, "DD-r²SCAN": 1.02, "HISS": 1.14}, "phonon_energy_meV": {"HSE06": 23, "DD-r²SCAN": 24, "HISS": 24}, "Huang_Rhys_factor": {"HSE06": 30.0, "DD-r²SCAN": 34.0, "HISS": 39.0}}, {"charge": 1, "net_spin_μB": 1, "structure_in_HSE06": "One Pd lies on a 7-fold site of Hf, with 6 O at 1.93 to 2.13 Å.", "relaxation_energy_eV": {"HSE06": 0.93, "DD-r²SCAN": 1.01, "HISS": 1.09}, "phonon_energy_meV": {"HSE06": 25, "DD-r²SCAN": 25, "HISS": 25}, "Huang_Rhys_factor": {"HSE06": 29.0, "DD-r²SCAN": 32.0, "HISS": 35.0}}], "electron_capture": {"reaction": "Pd_Hf(+2) + e⁻ → Pd_Hf(+1)", "centre": "attractive", "energy_released_eV": {"HSE06": 5.46, "DD-r²SCAN": 5.84, "HISS": 5.82}, "barrier_rests_on_an_extended_curve_in": "HSE06, DD-r²SCAN and HISS", "barrier_on_the_curves_eV": {"HSE06": "over 2.5", "DD-r²SCAN": "over 2.5", "HISS": "over 2.5"}, "Marcus's_barrier_eV": {"HSE06": "over 2.5", "DD-r²SCAN": "over 2.5", "HISS": "over 2.5"}, "emitted_light_eV": {"HSE06": 4.54, "DD-r²SCAN": 4.83, "HISS": 4.73}, "its_width_at_0_K_eV": {"HSE06": 0.44, "DD-r²SCAN": 0.46, "HISS": 0.47}, "doubts_on_the_cross_section": "In HSE06 the capture releases over three times its relaxation energy, where one vibration gives far too little, and other routes usually take over. An attractive centre often captures much faster through its hydrogen-like states.", "direct_multiphonon_cross_section_at_300_K_cm²": {"HSE06": "under 1e-24", "DD-r²SCAN": "under 1e-24", "HISS": "under 1e-24"}, "in_HSE06": {"coupling_eV_per_u½Å": 0.0051, "coupling_taken_at": "Pd_Hf(+2)", "Sommerfeld_factor_at_300_K": 21.0}}, "hole_capture": {"reaction": "Pd_Hf(+1) + h⁺ → Pd_Hf(+2)", "centre": "repulsive", "energy_released_eV": {"HSE06": 0.26, "DD-r²SCAN": 0.74, "HISS": 0.76}, "barrier_on_the_curves_eV": {"DD-r²SCAN": 0.02, "HISS": 0.03}, "Marcus's_barrier_eV": {"HSE06": 0.12, "DD-r²SCAN": 0.02, "HISS": 0.03}, "absorbed_light_that_frees_the_carrier_eV": {"HSE06": 1.18, "DD-r²SCAN": 1.75, "HISS": 1.85}, "direct_multiphonon_cross_section_at_300_K_cm²": {"HSE06": 1.7e-19, "DD-r²SCAN": 1.1e-17, "HISS": 6.8e-18}, "its_range_among_the_hybrids_in_decades": 1.8, "in_HSE06": {"coupling_eV_per_u½Å": 0.02, "coupling_taken_at": "Pd_Hf(+2)", "Sommerfeld_factor_at_300_K": 0.0014, "coefficient_at_300_K_cm³_per_s": 1.1e-12, "cross_section_cm²": {"150 K": 2.5e-21, "450 K": 1.2e-18}, "its_activation_energy_near_300_K_eV": 0.14}}, "agreement_between_methods": {"the_level_lies": {"in the gap's lower half": "HSE06, DD-r²SCAN and HISS"}, "the_lower_barrier_on_the_curves_is": {"the hole's": "HSE06, DD-r²SCAN and HISS"}, "the_electron's_capture_is": {"inverted": "HSE06, DD-r²SCAN and HISS"}, "the_hole's_capture_is": {"not inverted": "HSE06, DD-r²SCAN and HISS"}, "range_of_λ_among_the_hybrids_as_percent_of_its_mean": 20}, "atoms_in_HSE06": {"orbital_that_takes_the_carrier": "By Löwdin's projections at x = 0.5 and one k-point, which can make like atoms differ, it has 70% on O4 (mostly p), 7% on Pd1 (mostly d) and 6% on O7 (mostly p), and 3% on the half of the atoms that is furthest from the defect.", "bonds_and_near_distances_that_change_most_Å_from_+2_to_+1": ["O4–Hf2 2.387 → 2.163", "Hf1–O4 2.289 → 2.133", "O12–Hf2 2.082 → 2.180", "O10–Hf2 2.164 → 2.253", "Hf1–O11 2.052 → 2.139", "Hf1–O8 2.216 → 2.289"], "columns": "atom | place at x = 0, in Å from the defect's middle | move to x = 1, in Å | moments at x = 0 and 1, in μB | Bader charges likewise", "nearest_atoms": ["Pd1 | 0.00 0.00 0.00 | -0.03 0.05 0.02 | 0.08 0.01 | 1.60 1.58", "O1 | -0.71 0.81 -1.61 | -0.01 0.01 -0.01 | 0.00 0.00 | -1.12 -1.12", "O2 | -1.70 -0.94 -0.04 | -0.02 0.03 0.02 | 0.00 0.00 | -1.14 -1.15", "O3 | 1.04 -1.37 -0.94 | 0.00 0.00 0.01 | -0.01 0.00 | -1.20 -1.24", "O4 | -0.98 1.44 0.97 | -0.01 0.12 0.00 | 0.82 0.03 | -0.70 -1.18", "O5 | 1.57 1.20 -0.60 | -0.01 0.02 -0.01 | 0.03 0.03 | -1.24 -1.25", "O6 | 0.74 -1.10 1.62 | -0.01 0.01 0.02 | 0.06 0.06 | -1.23 -1.25", "Hf1 | -0.37 2.37 2.97 | -0.04 -0.08 -0.08 | 0.01 0.00 | 2.77 2.77", "O7 | -1.54 0.82 3.53 | -0.03 -0.01 0.09 | 0.07 0.00 | -1.33 -1.35", "Hf2 | -2.94 2.76 0.67 | 0.14 -0.07 0.00 | 0.00 0.00 | 2.76 2.78", "O8 | 0.67 3.83 1.66 | 0.04 0.04 -0.01 | 0.01 0.00 | -1.40 -1.40", "O9 | -1.62 4.12 -0.05 | -0.03 0.09 0.01 | 0.03 0.00 | -1.35 -1.36", "O10 | -3.99 3.78 -0.92 | 0.03 -0.02 -0.01 | 0.00 0.00 | -1.40 -1.40", "O11 | 0.27 3.79 4.31 | 0.00 -0.02 -0.03 | 0.00 0.00 | -1.40 -1.41", "O12 | -4.41 3.86 1.66 | 0.03 -0.02 0.00 | 0.00 0.00 | -1.39 -1.41"]}, "curves_in_HSE06": {"columns": "x | Q in u½Å | the cell's energy in eV above its own minimum, of Pd_Hf(+2) | of Pd_Hf(+1). Brackets mark a point that the curve leaves out, as one charge's electrons are changing their state there or before it, and a dash one that wasn't obtained.", "points": ["-1.99 | -6.32 | 2.606 | –", "-1.47 | -4.64 | 1.402 | –", "-0.96 | -3.04 | 0.600 | –", "-0.46 | -1.47 | 0.141 | (1.175)", "0.00 | 0.00 | 0.000 | 0.643", "0.25 | 0.79 | 0.040 | 0.379", "0.50 | 1.58 | 0.161 | 0.175", "0.75 | 2.38 | 0.354 | 0.046", "1.00 | 3.17 | (0.483) | 0.000", "1.44 | 4.57 | (0.620) | 0.159", "1.85 | 5.85 | (1.058) | 0.626", "2.24 | 7.08 | (1.831) | 1.429", "2.62 | 8.30 | (3.006) | 2.634"]}, "host_crystal": {"primitive_cell_Å": ["5.1136 0.0000 -0.0068", "0.0000 5.1816 0.0000", "-0.8647 0.0000 5.2237"], "supercell_matrix": [[-1, 2, -1], [1, 2, 1], [2, -1, -1]], "nearest_image_Å": 12.4, "means_over_directions_in_r²SCAN": {"optical_permittivity": 4.55, "static_permittivity": 17.6, "mean_longitudinal_optical_phonon_meV": 83}, "masses_of_one_band_and_valley_in_HSE06": {"electron": {"density_of_states": 1.6, "harmonic_mean": 1.3}, "hole": {"density_of_states": 3.1, "harmonic_mean": 2.7}}}, "notes_on_the_results": {"notes_with_values_in_HSE06_unless_they_name_another_method": ["In r²SCAN a carrier spread over the cell on relaxing, so there are no values.", "With no defect, this host traps two holes in HSE06 as an O–O bond, and this level is little deeper than that, if at all. "]}, "run_times": ["HSE06 relaxation and search for lower electronic states in our DFT code, 3 runs (144 atoms): 33 to 42 s each on one H100.", "HSE06 in our DFT code: both charges' relaxations, the points of both curves, and the searches for lower electronic states (144 atoms): 312 s on one H100.", "HSE06 relaxation of the perfect supercell, and band edges in the primitive cell, in our DFT code (144 atoms): 19 s on one H200.", "HSE06 electron–phonon couplings with the band edges in our DFT code (144 atoms): 126 s on one H100.", "DD-r²SCAN in our DFT code: both charges' relaxations, the points of both curves, and the searches for lower electronic states (144 atoms): 351 s on one H100.", "DD-r²SCAN relaxation of the perfect supercell, and band edges in the primitive cell, in our DFT code (144 atoms): 17 s on one H200.", "HISS in our DFT code: both charges' relaxations, the points of both curves, and the searches for lower electronic states (144 atoms): 355 s on one H100.", "HISS relaxation of the perfect supercell, and band edges in the primitive cell, in our DFT code (144 atoms): 49 s on one H200.", "r²SCAN in our DFT code: both charges' relaxations, the points of both curves, and the searches for lower electronic states (144 atoms): 2,199 s on 32 vCPUs (AMD EPYC 9755).", "r²SCAN relaxation of the perfect supercell, and band edges in the primitive cell, in our DFT code (144 atoms): 20 s on 32 vCPUs (AMD EPYC)."]}